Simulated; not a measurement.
{"formula": "MgVF6", "space_group": "P-1", "property": "relaxed structure and formation energy", "method": {"name": "r²SCAN+U (U = 1 eV on V)", "program": "dft", "known_error": "On oxides and halides with a U in our tests, it missed measured formation enthalpies by 0.03 eV per atom and volumes by 1% on average. Its competing phases and elements may have used one too. Put on one zero, their energies agreed within 0.13 meV per atom in nine of ten, but about one magnetic run in fifty ended in another state."}, "notes": ["The hull is built from a list of measured and predicted phases of these elements, in the same method. Most of those were relaxed by a learned potential and then loosely by DFT, which in a few left the potential's cell as it was.", "The energies of the metals with a U, and of O₂, F₂ and Cl₂, each have a shift that is fitted to measured formation enthalpies.", "In our tests on fluorides of Cr and Co, the method favoured the metal's higher valence by about 0.2 eV per metal atom, which bears on the energy above the hull.", "A label such as F1 counts that element's sites, in the structure's order.", "The formation energy is relative to hcp Mg, V's fitted energy and F₂'s fitted energy.", "In our tests on five chlorides and bromides, the gap in r²SCAN with a U was up to 1.5 eV too narrow. We have tested no fluoride, whose gap may be several eV too narrow.", "r²SCAN+U can choose the wrong magnetic order, or give one to a crystal that really has none.", "A U can give moments to a compound with one d electron that really has none, as it does the metal SrVO₃, and VO₂, whose ions really pair.", "With a U, an order of the d orbitals can distort a crystal far more than it really does."], "caution": "Some of these results are doubtful; see the notes after them.", "values": {"formation_energy_eV_per_atom": -3.343, "energy_above_hull_meV_per_atom": 0, "band_gap_eV": 1.38, "gap_is_direct": false, "least_direct_gap_eV": 1.42, "density_g_per_cm3": 3.15, "volume_Å3_per_atom": 12.49, "magnetic_order": "ferromagnetic", "kind_of_order_is_decided_in_this_method": false, "net_moment_μB_per_formula_unit": 1.0, "dimensions_of_bonding": 3, "is_polar": false, "nearest_neighbours_Å": {"V–F": 1.84, "Mg–F": 1.97}, "neighbours": {"Mg": "6 F (2 at 1.97 and 4 at 1.99 Å) [MgF₆ octahedron]", "V": "6 F (4 at 1.84 and 2 at 1.86 Å) [VF₆ octahedron]", "F1": "1 V at 1.86 Å and 1 Mg at 1.97 Å", "F2": "1 V at 1.84 Å and 1 Mg at 1.99 Å", "F3": "1 V at 1.84 Å and 1 Mg at 1.99 Å"}, "shortest_distances_of_other_pairs_Å": {"Mg–V": 3.68}, "lowest_mixture_of_other_formulas": [{"formula": "VF4", "space_group": "P2_1/c", "share_of_atoms": 0.625, "formation_energy_eV_per_atom": -2.985}, {"formula": "MgF2", "space_group": "P4_2/mnm", "share_of_atoms": 0.375, "formation_energy_eV_per_atom": -3.849, "structure_is_from": "the Materials Project"}], "energy_above_that_mixture_meV_per_atom": -34}, "structure": {"cell": {"a": 5.068, "b": 5.091, "c": 5.312, "alpha": 62.1, "beta": 61.61, "gamma": 60.46}, "sites": [["Mg", "1a", 0, 0, 0], ["V", "1h", 0.5, 0.5, 0.5], ["F", "2i", 0.1528, 0.7409, 0.7437], ["F", "2i", 0.2662, 0.6446, 0.2533], ["F", "2i", 0.3612, 0.1617, 0.7358]], "relaxed_in": "r²SCAN+U (U = 1 eV on V)", "before_relaxation": {"source": "a calculated one from the Materials Project", "space_group": "R-3", "cell": {"a": 5.053, "c": 13.312}, "sites": [["Mg", "3a", 0, 0, 0], ["V", "3b", 0, 0, 0.5], ["F", "18f", 0.0131, 0.3977, 0.2474]]}}, "notes_on_the_results": {"notes": ["DFT reaches this structure both by itself and after a learned potential has taken the relaxation's first steps. No distortion of lower symmetry was looked for, except any that an order of spins or orbitals brings, so the crystal may be unstable against one.", "The lowest orders that were compared lie within 1 meV per magnetic atom of each other, so in this method the crystal would order only below about 10 K, if at all, unless other pairs of spins couple more strongly.", "The crystal's relaxation began in space group R-3 with 8 atoms in the primitive cell, and didn't keep that symmetry.", "Through its 6 F, Mg shares corners with 6 V. Through its 6 F, V shares corners with 6 Mg.", "Another structure of this formula, one from the Materials Project in space group R-3, is level with the crystal, and has nearly the same volume.", "The magnetic order is undecided, since the lowest states are too close to rank with confidence.", "The gap depends on the order: in r²SCAN+U and on the same k-points, another state, with opposed spins and no net moment, has a gap that is 0.06 eV wider.", "Occupations of the d shells' natural orbitals, out of 1 for each spin, with U = 1 eV on V: V, majority 0.98, 0.29, 0.27, 0.19, 0.18 and minority 0.26 × 2, 0.16 × 2, 0.12.", "The electrons with a U may settle in several states, and this is the lowest that a search found in this cell. The orbitals with a U have less symmetry than the starting structure, and the atoms were free to follow.", "The band gap is indirect, from a point near k = (0.28, 0.33, 0.63) to Γ. Both edges of the gap belong to the majority spin. The least direct gap within one spin lies at a point near k = (0.54, 0.54, 0.38). Here k is in the reciprocal axes of the conventional cell."]}, "run_times": {"relaxation_and_ground_state": ["r²SCAN+U single point, 2 runs (8 atoms, 98 k-points, spin-polarised): 16 s each on 4 vCPUs (AMD EPYC).", "r²SCAN+U search for the lowest filling of the orbitals, 5 runs (8 atoms, 3×3×3 k-mesh, spin-polarised, light settings): 9 s to 2.7 min each on 4 vCPUs (AMD EPYC), summing to 7.2 min.", "r²SCAN+U single point, 27 runs: from 7 s (8 atoms, 48 k-points, spin-polarised, light settings) to 38 s (8 atoms, 98 k-points, spin-polarised) on 4 vCPUs (AMD EPYC), summing to 9.5 min.", "r²SCAN+U single point (16 atoms, 192 k-points, spin-polarised): 33 s on 16 vCPUs (AMD EPYC).", "r²SCAN+U relaxation, 2 runs (8 atoms, spin-polarised): 40 s (4×4×4 k-mesh, 5 steps) and 42 s (98 k-points, 9 steps) on 4 vCPUs (AMD EPYC).", "r²SCAN+U relaxation, 5 runs (8 atoms, spin-polarised): from 13 s (4×4×4 k-mesh, 6 steps) to 28 s (384 k-points, 2 steps) on 16 vCPUs (AMD EPYC), summing to 1.7 min.", "r²SCAN+U single point with band energies, 2 runs (8 atoms, 384 k-points, spin-polarised): 19 s (bands at 60 k-points) and 20 s (bands at 261 k-points) on 16 vCPUs (AMD EPYC).", "Together these used 2.0 vCPU-hours."]}}